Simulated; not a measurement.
{"material": "amorphous SiO₂/largely crystalline HfO₂ with an oxide layer of 50% Ag and 50% Ge", "family": "dipole layers between amorphous silica and largely crystalline hafnia", "design": {"dopant": "Ag", "codopant": "Ge", "share": 50}, "added_cations_1e14_per_cm2": {"Ag": 3.63, "Ge": 3.63}, "method": "Learned potentials made this structure. NEP89 quenched the two films, and PET-MAD relaxed them, and then, with every mass set to 25 u, melted the middle of the stack at 5000 K, held it at 3200 K for 4.5 ps, cooled it to 1400 K in 9 ps and then to 100 K, and relaxed it. r²SCAN at 500 eV (PAW, Γ point, dipole correction) then relaxed it for up to 12 steps, towards 0.12 eV/Å. Atoms tagged 0 stayed where the potentials put them, and those tagged 2 moved as one body. The undoped stacks' and crystalline oxides' values were calculated beforehand in the DFT code, with the same PAW files. A threshold shift is the vacuum step of a blank, which is the same stack with a layer of HfO₂, less this stack's.", "check_against_measurements": "This method missed its check: for six elements, differences between mean shifts were 0.32 V off, where 0.25 was allowed and predicting no change gives 0.44. That supports a large change's direction, and not its size. The other quantities are unchecked. No measured shift was compared for Ag. No measured shift was compared for Ge.", "limits": "There is no silicon channel, gate metal or fixed charge, and the layer was put at the interface by hand. The potentials have no explicit long-range electrostatics. PET-MAD's energies favour large dipoles more than r²SCAN's do, so it probably exaggerates differences between layers. The slab's free faces can set its gap. The melt's height is fixed by an assumed volume for each oxide, which the added thickness mostly repeats.", "note": "This is one small glass. Its step scatters from glass to glass by 0.6 to 1.2 V, depending on the layer, so only the mean of many is a prediction. A state's shares are as the DFT code divides it among the atoms, and another division would give other shares.", "zero_of_the_shifts": "The blank only adds HfO₂ to HfO₂, which should shift nothing, yet its vacuum step lies 0.26 ± 0.05 V from that of the stack with no layer, for an unknown cause. So the zero of these shifts is unsure by about that much, and those from the blank were mostly more negative than the measured ones.", "threshold_shift_of_all_cells_V": {"mean": -0.768, "standard_error": 0.079, "cells": 123, "mean_from_the_stack_with_no_layer": -0.512}, "r2SCAN": {"vacuum_step_hafnia_less_silica_eV": -0.302, "slab_gap_eV": 2.52, "highest_filled_state_shares": {"O": 0.5, "Si": 0.01, "Hf": 0.03, "Ge": 0.0, "Ag": 0.46}, "lowest_empty_state_shares": {"O": 0.54, "Si": 0.11, "Hf": 0.01, "Ge": 0.04, "Ag": 0.3}, "threshold_shift_V": -0.696, "largest_force_left_eV_per_angstrom": 0.173, "dopants": {"Ag": {"effective_coordination_number": 4.14, "oxygen_bond_angstrom": 2.396, "share_of_its_oxygens_on_Si": 0.35, "share_of_its_oxygens_on_Hf": 0.71}, "Ge": {"effective_coordination_number": 3.99, "oxygen_bond_angstrom": 1.755, "share_of_its_oxygens_on_Si": 0.36, "share_of_its_oxygens_on_Hf": 0.5}}, "Si_O_Si_bridges": 44, "oxygens_on_one_Si": 9, "O_O_bonds": 0}, "structure_from_the_learned_potentials": {"cell_angstrom": [10.5, 10.5, 29.0], "elements": "O O Si Si Si Si O Si O O O Si O O O O O O O O Si Si Si Si O O O O O O O Si O O O O O O Si O Si O O O Si Si Si Si O O Si Si Si O O O Si O O O O O O Si Si Si O O O O O O Hf O O O Hf O Hf O O Hf Hf O Hf O O O O Hf O Hf Hf O O O O O O O O O O O O O O O O Hf O O Hf Hf O Hf O O O O Hf Hf Hf O Hf Hf Hf Hf O O O O O O Hf O O O O Hf Hf O O Hf Ge O O Ag O O O Ge Ag O O Ge O Ge Ag Ag O O", "tags": "010000111110011101010010010000100010011011011011111011111011000100110000112111222221222122211122112221212111111212222112121212211211222112112121111111111111111111", "positions_angstrom": [[1.488, 1.186, 7.062], [3.916, 1.432, 10.174], [5.208, 3.607, 6.407], [2.001, 6.512, 8.628], [0.108, 1.765, 7.757], [2.524, 10.424, 6.837], [0.177, 3.894, 11.129], [8.837, 2.362, 13.412], [3.382, 3.57, 11.573], [3.778, 1.328, 12.911], [6.171, 5.206, 16.071], [10.142, 4.735, 8.057], [2.964, 9.984, 8.355], [7.76, 7.738, 10.59], [4.536, 9.43, 10.26], [5.955, 10.244, 12.271], [0.076, 7.246, 5.263], [10.13, 8.811, 9.953], [6.92, 10.474, 6.275], [8.049, 8.783, 13.038], [5.449, 0.636, 6.609], [6.545, 5.991, 6.548], [4.158, 4.98, 11.623], [3.738, 6.014, 6.272], [5.057, 3.62, 8.023], [6.542, 3.726, 10.129], [7.717, 6.801, 5.792], [5.443, 2.107, 5.93], [2.614, 6.814, 5.439], [1.752, 9.341, 5.905], [1.97, 7.308, 10.027], [5.653, 4.68, 9.086], [9.348, 0.839, 7.248], [1.266, 7.563, 7.631], [8.151, 10.344, 10.918], [9.539, 5.99, 7.236], [3.376, 6.123, 7.856], [3.576, 9.257, 12.858], [9.564, 5.015, 10.782], [9.103, 8.836, 6.378], [3.561, 0.075, 13.942], [10.498, 1.794, 9.411], [10.342, 3.314, 7.277], [9.733, 1.782, 12.125], [6.922, 4.1, 11.735], [9.23, 7.217, 6.192], [3.213, 1.985, 11.546], [7.558, 10.247, 12.477], [4.562, 5.364, 10.074], [9.109, 4.567, 9.279], [0.246, 2.276, 10.991], [4.172, 0.146, 9.234], [4.861, 9.135, 11.817], [7.424, 2.83, 12.53], [10.226, 6.443, 10.98], [1.012, 8.358, 12.23], [0.597, 7.792, 10.804], [7.96, 9.428, 8.472], [1.66, 1.642, 11.386], [8.006, 0.783, 13.577], [6.523, 4.466, 5.981], [3.907, 4.44, 5.844], [3.986, 0.092, 6.089], [8.517, 9.034, 9.961], [1.427, 7.761, 6.015], [8.323, 10.082, 7.046], [5.587, 4.73, 12.35], [3.271, 6.043, 12.397], [5.176, 6.732, 6.081], [1.083, 5.178, 8.668], [6.45, 5.825, 8.199], [5.37, 0.556, 8.228], [7.245, 1.19, 19.289], [4.323, 4.774, 18.212], [7.576, 4.303, 21.915], [3.007, 9.776, 17.175], [4.192, 6.712, 19.393], [9.252, 5.679, 20.108], [7.577, 8.084, 23.294], [0.582, 6.838, 21.712], [4.077, 4.309, 21.924], [5.828, 5.42, 22.198], [4.075, 8.087, 23.299], [0.619, 9.117, 16.45], [5.827, 0.176, 22.206], [0.577, 4.308, 21.924], [9.327, 1.538, 23.686], [10.37, 3.317, 18.727], [2.326, 1.543, 23.694], [4.077, 2.839, 23.318], [5.827, 1.54, 23.684], [0.554, 8.212, 19.902], [7.56, 7.324, 19.748], [8.19, 3.833, 17.488], [2.327, 9.235, 23.73], [2.327, 3.988, 23.737], [2.493, 7.85, 19.31], [2.671, 7.627, 15.255], [9.323, 3.984, 23.736], [0.58, 9.562, 21.914], [4.069, 1.59, 21.731], [5.752, 8.013, 19.473], [2.325, 6.793, 23.677], [4.698, 10.275, 15.022], [7.575, 1.586, 21.729], [6.124, 10.445, 17.661], [1.25, 10.119, 19.6], [5.868, 5.462, 20.061], [9.13, 8.518, 19.686], [6.39, 4.634, 18.015], [9.421, 2.045, 14.933], [4.065, 6.838, 21.713], [9.614, 2.484, 16.835], [0.579, 8.085, 23.299], [5.829, 9.231, 23.726], [2.327, 0.181, 22.212], [7.577, 9.558, 21.908], [2.756, 5.215, 20.143], [9.235, 0.826, 20.099], [4.075, 9.562, 21.914], [5.108, 9.158, 16.683], [0.577, 2.838, 23.318], [3.93, 3.575, 19.788], [9.328, 6.788, 23.666], [0.581, 1.557, 19.513], [9.327, 5.419, 22.198], [2.326, 5.425, 22.203], [2.117, 7.8, 17.165], [5.995, 2.849, 19.096], [5.83, 3.985, 23.736], [7.736, 6.226, 18.103], [4.145, 7.442, 17.44], [5.825, 6.791, 23.664], [0.579, 1.59, 21.731], [7.577, 2.836, 23.314], [2.523, 2.268, 19.545], [0.033, 4.389, 16.295], [9.326, 9.229, 23.724], [6.609, 8.087, 15.805], [9.649, 5.234, 18.222], [9.328, 0.175, 22.207], [8.433, 1.144, 17.626], [7.575, 6.832, 21.71], [2.107, 7.206, 13.46], [7.23, 7.378, 12.276], [9.3, 4.03, 13.588], [5.86, 0.19, 20.192], [7.436, 1.678, 9.74], [5.51, 7.674, 12.024], [8.106, 5.201, 11.509], [7.258, 6.281, 13.604], [7.106, 6.469, 15.38], [7.502, 0.252, 15.756], [0.865, 1.341, 17.255], [8.886, 6.311, 15.631], [1.62, 0.051, 16.356], [2.119, 0.333, 14.68], [9.95, 5.098, 14.8], [3.833, 0.008, 19.317], [9.41, 8.678, 15.074], [0.475, 6.879, 18.134], [0.652, 6.056, 14.003]]}, "structure_after_r2SCAN": {"cell_angstrom": [10.5, 10.5, 29.0], "elements": "O O Si Si Si Si O Si O O O Si O O O O O O O O Si Si Si Si O O O O O O O Si O O O O O O Si O Si O O O Si Si Si Si O O Si Si Si O O O Si O O O O O O Si Si Si O O O O O O Hf O O O Hf O Hf O O Hf Hf O Hf O O O O Hf O Hf Hf O O O O O O O O O O O O O O O O Hf O O Hf Hf O Hf O O O O Hf Hf Hf O Hf Hf Hf Hf O O O O O O Hf O O O O Hf Hf O O Hf Ge O O Ag O O O Ge Ag O O Ge O Ge Ag Ag O O", "tags": "010000111110011101010010010000100010011011011011111011111011000100110000112111222221222122211122112221212111111212222112121212211211222112112121111111111111111111", "positions_angstrom": [[1.488, 1.186, 7.062], [4.028, 1.416, 10.216], [5.208, 3.607, 6.407], [2.001, 6.512, 8.628], [0.108, 1.765, 7.757], [2.524, 10.424, 6.837], [0.197, 3.827, 11.133], [8.944, 2.247, 13.319], [3.472, 3.479, 11.722], [3.854, 1.157, 12.948], [6.661, 5.108, 15.985], [10.142, 4.735, 8.057], [2.964, 9.984, 8.355], [7.899, 7.69, 10.527], [4.541, 9.386, 10.189], [6.0, 10.177, 12.167], [0.076, 7.246, 5.263], [10.196, 8.819, 9.872], [6.92, 10.474, 6.275], [8.074, 8.751, 12.998], [5.449, 0.636, 6.609], [6.545, 5.991, 6.548], [4.266, 4.879, 11.67], [3.738, 6.014, 6.272], [5.057, 3.62, 8.023], [6.626, 3.763, 10.042], [7.717, 6.801, 5.792], [5.443, 2.107, 5.93], [2.614, 6.814, 5.439], [1.752, 9.341, 5.905], [2.021, 7.322, 10.012], [5.653, 4.68, 9.086], [9.348, 0.839, 7.248], [1.266, 7.563, 7.631], [8.227, 10.318, 10.908], [9.539, 5.99, 7.236], [3.376, 6.123, 7.856], [3.686, 9.094, 12.793], [9.632, 4.988, 10.768], [9.103, 8.836, 6.378], [3.759, -0.163, 13.944], [10.574, 1.767, 9.393], [10.342, 3.314, 7.277], [9.897, 1.633, 12.116], [7.044, 4.048, 11.637], [9.23, 7.217, 6.192], [3.309, 1.898, 11.621], [7.597, 10.188, 12.451], [4.547, 5.27, 10.097], [9.134, 4.546, 9.281], [0.339, 2.209, 10.97], [4.172, 0.146, 9.234], [4.936, 9.03, 11.715], [7.625, 2.693, 12.195], [10.307, 6.414, 10.889], [1.011, 8.328, 12.198], [0.624, 7.8, 10.756], [7.96, 9.428, 8.472], [1.769, 1.596, 11.333], [7.976, 0.804, 13.518], [6.523, 4.466, 5.981], [3.907, 4.44, 5.844], [3.986, 0.092, 6.089], [8.58, 9.03, 9.937], [1.427, 7.761, 6.015], [8.323, 10.082, 7.046], [5.712, 4.582, 12.333], [3.45, 6.01, 12.401], [5.176, 6.732, 6.081], [1.083, 5.178, 8.668], [6.45, 5.825, 8.199], [5.37, 0.556, 8.228], [7.714, 1.252, 19.063], [4.82, 4.741, 18.119], [8.076, 4.376, 21.733], [3.455, 9.622, 17.136], [4.624, 6.644, 19.15], [9.653, 5.648, 19.963], [8.077, 8.157, 23.112], [1.081, 6.911, 21.53], [4.576, 4.382, 21.742], [6.327, 5.493, 22.016], [4.574, 8.16, 23.118], [0.964, 9.06, 16.95], [6.327, 0.249, 22.024], [1.076, 4.381, 21.742], [9.826, 1.611, 23.505], [10.861, 3.261, 18.554], [2.825, 1.616, 23.512], [4.576, 2.912, 23.136], [6.326, 1.613, 23.502], [1.076, 8.359, 19.766], [8.008, 7.255, 19.491], [8.524, 3.449, 17.617], [2.826, 9.308, 23.549], [2.826, 4.061, 23.555], [2.913, 7.782, 19.216], [2.553, 7.482, 15.118], [9.823, 4.057, 23.554], [1.079, 9.635, 21.732], [4.569, 1.663, 21.549], [6.253, 8.034, 18.812], [2.825, 6.866, 23.496], [4.956, 9.987, 14.945], [8.075, 1.659, 21.547], [6.386, 10.692, 17.498], [1.915, 10.214, 19.57], [6.436, 5.633, 19.86], [9.624, 8.406, 19.35], [6.864, 4.561, 17.902], [9.678, 1.888, 14.788], [4.564, 6.911, 21.532], [9.995, 2.3, 16.666], [1.078, 8.158, 23.117], [6.328, 9.304, 23.544], [2.826, 0.254, 22.03], [8.076, 9.631, 21.726], [3.247, 5.222, 19.973], [9.738, 0.783, 19.921], [4.574, 9.636, 21.732], [5.54, 9.057, 16.804], [1.076, 2.912, 23.137], [4.398, 3.514, 19.696], [9.827, 6.861, 23.484], [1.06, 1.576, 19.388], [9.826, 5.492, 22.016], [2.826, 5.498, 22.021], [2.439, 7.601, 17.062], [6.341, 2.851, 19.097], [6.329, 4.058, 23.555], [8.283, 6.093, 17.881], [4.439, 7.249, 17.201], [6.324, 6.864, 23.483], [1.078, 1.663, 21.55], [8.076, 2.91, 23.133], [2.999, 2.263, 19.36], [0.172, 4.267, 16.105], [9.825, 9.302, 23.542], [7.064, 8.047, 15.902], [10.139, 5.1, 18.14], [9.828, 0.248, 22.025], [8.937, 0.816, 17.443], [8.074, 6.905, 21.528], [2.112, 7.073, 13.319], [7.323, 7.36, 12.206], [9.138, 3.915, 13.612], [6.456, 0.158, 20.01], [7.122, 1.529, 9.833], [5.621, 7.586, 11.795], [8.188, 5.209, 11.513], [7.162, 6.297, 13.55], [7.469, 6.463, 15.273], [7.273, 0.712, 15.578], [1.298, 1.312, 17.156], [9.232, 6.369, 15.288], [2.013, -0.112, 16.452], [2.335, 0.044, 14.729], [10.098, 4.979, 14.611], [4.363, 0.131, 19.154], [9.089, 9.08, 16.823], [0.971, 6.603, 18.032], [0.84, 5.641, 13.612]]}, "run_times": ["melt and quench of 2 cells with the learned potential PET-MAD, 64 runs (162 atoms): 2,078 to 6,622 s each on 4 vCPUs (AMD EPYC, Intel Xeon).", "r²SCAN relaxation, 127 runs (162 atoms): 109 to 910 s each on 16 vCPUs (AMD EPYC, Intel Xeon).", "HSE06 single point, 3 runs (162 atoms): 580 to 706 s each on 16 vCPUs (AMD EPYC)."]}